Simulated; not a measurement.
{"formula": "TlCaZrF7", "space_group": "Cmcm", "property": "band gap", "method": {"name": "HSE06, without phonons or spin–orbit coupling, but for the values that name the coupling", "program": "dft", "known_error": "In our tests on ten halides of Tl or Pb, HSE06 without spin–orbit coupling missed the measured gap by 0.3 eV on average, either way."}, "notes": ["The change that spin–orbit coupling makes to the gap is from HSE06 made self-consistent with it.", "In our tests on five halides of Tl or Pb, HSE06's gap with the coupling was 0.4 to 1.0 eV narrower than the measured one.", "Coordinates of k are in the reciprocal axes of the conventional cell."], "structure": {"cell": {"a": 6.894, "b": 11.119, "c": 8.531}, "sites": [["Tl", "4a", 0, 0, 0], ["Ca", "4c", 0, 0.3096, 0.25], ["Zr", "4c", 0, 0.6951, 0.25], ["F", "4c", 0, 0.5119, 0.25], ["F", "8f", 0, 0.295, 0.5133], ["F", "8g", 0.1758, 0.8504, 0.25], ["F", "8g", 0.2066, 0.1432, 0.25]], "relaxed_in": "r²SCAN", "starting_structure": "a calculated one from the Materials Project"}, "values": {"band_gap_eV": 6.71, "gap_type": "indirect", "valence_top_at": "zone-boundary point k = (0, 1, 0)", "conduction_bottom_at": "zone-boundary point k = (0.5, 0.5, 0)", "least_direct_gap_eV": 6.78, "least_direct_gap_at": "zone-boundary point k = (0.5, 0.5, 0)", "band_gap_with_spin_orbit_eV": 6.42, "least_direct_gap_with_spin_orbit_eV": 6.48}, "ground_state": {"method": "r²SCAN", "program": "dft", "energy_above_hull_meV_per_atom": 2, "band_gap_eV": 5.93, "band_gap_with_spin_orbit_eV": 5.61, "magnetic_order": "none"}, "run_times": {"this_property": ["HSE06 single point with band energies (20 atoms, 3×3×3 k-mesh, bands at 5 k-points): 46 s on 16 vCPUs (AMD EPYC).", "HSE06 single point (20 atoms, 16 k-points): 8 s on 16 vCPUs (AMD EPYC).", "HSE06+SOC single point (20 atoms, 16 k-points): 57 s on 16 vCPUs (Intel Xeon 6975P-C).", "Together these used 30 vCPU-minutes."]}}